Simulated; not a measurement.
{"formula": "NaZn4As3", "space_group": "R-3m", "property": "Seebeck coefficient against doping and temperature", "of": {"carriers": "holes"}, "method": {"name": "Boltzmann equation at a constant relaxation time, on HSE06's bands with spin–orbit coupling, as our own script fitted them to its levels and r²SCAN's", "program": "The DFT code and BoltzTraP2 26.3.1", "known_error": "In our tests on 16 doped crystals with gaps under 1 eV in r²SCAN, it missed 66 measured coefficients by 20 μV/K in the median, and nine in ten by under 70. Our checks add no k-points between the lines that a note describes, so a value can occasionally be off by several times what they show, above all where many bands cross near an edge, as in a supercell."}, "notes": ["Each mass is that of one parabolic band with as many holes and the same conductivity or Seebeck coefficient. Those are of the holes alone, and count the undoped crystal's own among them.", "The values without an axis are for grains of all orientations side by side.", "While one sign of carrier conducts, the coefficient depends on how the relaxation time changes with energy, and not on its length. The second set of values has scattering in proportion to the density of states, which in doped crystals missed measurements by more, nearly always falling short, and sometimes had the wrong sign.", "Doping only moves the Fermi level in the static crystal's bands, which is crude at 10²¹ per cm³. Phonon drag and polarons are left out, and whether the crystal can be so doped or so heated isn't calculated."], "caution": "Some of these results are doubtful; see the notes after them.", "values": {"net_doping_per_cm3": [1e+18, 1e+19, 1e+20, 1e+21], "seebeck_coefficient_microvolt_per_K": {"300 K": [358, 184, 83, 22], "600 K": [480, 307, 154, 53], "900 K": [-78, 339, 209, 84]}, "seebeck_coefficient_with_scattering_by_density_of_states_microvolt_per_K": {"300 K": [272, 96, 30, -3], "600 K": [388, 203, 74, 8], "900 K": [172, 264, 120, 23]}, "seebeck_coefficient_by_axis_microvolt_per_K": {"a": {"300 K": [356, 182, 83, 20], "600 K": [481, 306, 155, 48], "900 K": [-51, 343, 209, 77]}, "c": {"300 K": [385, 210, 85, 56], "600 K": [461, 313, 142, 124], "900 K": [-286, 289, 206, 163]}}, "conductivity_over_relaxation_time_1e18_per_ohm_m_s": {"300 K": [0.086, 0.74, 4.8, 38], "600 K": [0.059, 0.56, 4.6, 37], "900 K": [0.2, 0.51, 4.4, 36]}, "conductivity_over_relaxation_time_by_axis_1e18_per_ohm_m_s": {"a": {"300 K": [0.12, 1.0, 6.7, 55], "600 K": [0.083, 0.78, 6.5, 53], "900 K": [0.26, 0.71, 6.2, 50]}, "c": {"300 K": [0.015, 0.14, 1.2, 5.4], "600 K": [0.012, 0.12, 1.0, 7.0], "900 K": [0.069, 0.11, 0.92, 8.7]}}, "undoped_seebeck_coefficient_microvolt_per_K": {"300 K": -246, "600 K": -280, "900 K": -244}, "undoped_seebeck_coefficient_with_scattering_by_density_of_states_microvolt_per_K": {"300 K": 787, "600 K": 226, "900 K": 53}, "undoped_seebeck_coefficient_by_axis_microvolt_per_K": {"a": {"300 K": -126, "600 K": -236, "900 K": -221}, "c": {"300 K": -941, "600 K": -544, "900 K": -395}}, "undoped_conductivity_over_relaxation_time_1e18_per_ohm_m_s": {"300 K": 7.3e-06, "600 K": 0.013, "900 K": 0.21}, "undoped_conductivity_over_relaxation_time_by_axis_1e18_per_ohm_m_s": {"a": {"300 K": 9.3e-06, "600 K": 0.017, "900 K": 0.28}, "c": {"300 K": 3.2e-06, "600 K": 0.0057, "900 K": 0.083}}, "undoped_carriers_of_each_sign_per_cm3": {"300 K": 37000000000000.0, "600 K": 8e+16, "900 K": 1.4e+18}, "fermi_level_below_the_valence_band_top_eV": {"300 K": [-0.04, 0.03, 0.14, 0.46], "600 K": [-0.16, -0.04, 0.12, 0.45], "900 K": [-0.25, -0.13, 0.08, 0.43]}, "conductivity_mass_in_electron_masses": {"300 K": [0.33, 0.38, 0.58, 0.73], "600 K": [0.48, 0.5, 0.61, 0.75], "900 K": [0.58, 0.58, 0.64, 0.77]}, "seebeck_mass_in_electron_masses": {"300 K": [0.35, 0.39, 0.62, 0.73], "600 K": [0.52, 0.54, 0.69, 0.89], "900 K": [0.65, 0.66, 0.75, 0.98]}, "highest_power_factor_over_relaxation_time_1e10_W_per_m_K2_s": {"300 K": 4.0, "600 K": 13, "900 K": 26}, "doping_at_that_power_factor_per_cm3": {"300 K": 4e+20, "600 K": 4e+20, "900 K": 1e+21}, "seebeck_coefficient_at_that_power_factor_microvolt_per_K": {"300 K": 48, "600 K": 95, "900 K": 84}, "with_a_coefficient_of_at_least_100_microvolt_per_K": {"highest_power_factor_over_relaxation_time_1e10_W_per_m_K2_s": {"300 K": 3.2, "600 K": 13, "900 K": 26}, "doping_at_that_power_factor_per_cm3": {"300 K": 6e+19, "600 K": 3e+20, "900 K": 5e+20}, "seebeck_coefficient_at_that_power_factor_microvolt_per_K": {"300 K": 101, "600 K": 102, "900 K": 110}}, "gap_of_these_bands_eV": 0.66}, "structure": {"cell": {"a": 4.134, "c": 32.785}, "sites": [["Na", "3a", 0, 0, 0], ["Zn", "6c", 0, 0, 0.1992], ["Zn", "6c", 0, 0, 0.4084], ["As", "3b", 0, 0, 0.5], ["As", "6c", 0, 0, 0.2737]], "relaxed_in": "r²SCAN", "starting_structure": "a measured one from the Crystallography Open Database"}, "ground_state": {"method": "r²SCAN", "program": "dft", "energy_above_hull_meV_per_atom": 0, "magnetic_order": "none"}, "notes_on_the_results": {"notes": ["The bands are r²SCAN's, corrected by a fit to HSE06's own levels at 39 k-points. Near the edges the fit misses a point that is left out of it by about 5 meV, on average.", "The bands have a gap of 0.66 eV, against a gap of 0.31 eV in r²SCAN with spin–orbit coupling. HSE06 was made self-consistent on a thin k-mesh, which can widen a narrow gap by about 0.05 eV.", "Within 0.3 eV of their top, the valence bands have maxima at Γ (one valley) and at Γ (one valley, 0.17 eV lower).", "The sums count the calculated bands' states within 1.2 eV of the band edges, with BoltzTraP2's limit on the Fermi function's argument (fd._FD_XMAX) set to 60. For the second set, our script finds the mean squared velocity at each energy in bins of 0.005 meV, on up to eight randomly shifted k-meshes.", "BoltzTraP2 interpolated the bands from 2,172 k-points that symmetry leaves distinct, and misses further points near the edges by about 1 meV. The crystal's lattice planes lie up to 10.9 Å apart, so each k-point near a band edge was put on a line of 16 across the zone, at right angles to those planes. As a check, the sums were repeated with lines of half as many, and with a Fourier series that is smoother from one line to the next, each time with other random shifts. That changes the given tables of Seebeck coefficients and conductivities by 1% or less, with a coefficient's size taken as at least 86 μV/K and at most 500.", "The undoped crystal's own electrons and holes change the coefficient by 10 μV/K or more up to 10¹⁸ per cm³ at 600 K and up to 10¹⁹ at 900 K, and the second set's often at heavier doping and lower temperature too. Those values, of which some even have their sign reversed, hang on the gap, and on giving electrons and holes the same relaxation time.", "The undoped values hang on the gap, and the coefficient above all on the assumption that electrons and holes have the same relaxation time. At 300, 600 and 900 K the two sets disagree even in its sign, so the bands alone don't settle it. At 300 and 600 K they hold only for a perfect crystal, since a real one's defects can outnumber so few carriers.", "The highest power factor is sought among the dopings of 10¹⁷ to 10²¹ per cm³ that give the coefficient the carriers' own sign, and leave the Fermi level within 0.5 eV of the gap. At 900 K it is still rising at one of those limits. At 300, 600 and 900 K its coefficient is under 100 μV/K in size, so the carriers' own conduction of heat would leave a poor thermoelectric.", "The remaining notes are on the crystal's structure and ground state.", "In r²SCAN, a gap as narrow as this crystal's is often half the real one, or less."]}, "run_times": {"this_property": ["r²SCAN+SOC single point with band energies, 6 runs (8 atoms, 121 k-points): from 15 s (bands at 42 k-points) to 30 s (bands at 118 k-points) on 16 vCPUs (AMD EPYC), summing to 2.0 min.", "r²SCAN+SOC single point with band energies, 2 runs (8 atoms, 121 k-points): 15 s (bands at 4 k-points) and 20 s (bands at 5 k-points) on 4 vCPUs (AMD EPYC).", "Gaussian-process model of a hybrid's correction to the bands, 3 runs: 1 to 2 s each on 4 vCPUs (AMD EPYC), summing to 5 s.", "HSE06+SOC single point with band energies, 2 runs (8 atoms, 25 k-points, light settings): 76 s (bands at 15 k-points) and 89 s (bands at 19 k-points) on 16 vCPUs (AMD EPYC).", "r²SCAN+SOC single point with band energies, 12 runs (8 atoms, 121 k-points): from 23 s (bands at 139 k-points) to 51 s (bands at 138 k-points) on 16 vCPUs (Intel Xeon), summing to 7.2 min.", "BoltzTraP2, band interpolation and Boltzmann transport, 3 runs (8 atoms, 9 bands): from 82 s to 2.1 min (both of those: 2,172 irreducible k-points) on 4 vCPUs (AMD EPYC), summing to 5.0 min.", "BoltzTraP2, band interpolation and search for valleys (8 atoms, 9 bands, 516 irreducible k-points): 29 s on 4 vCPUs (AMD EPYC).", "Together these used 3.6 vCPU-hours."]}}